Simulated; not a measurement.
{"formula": "KCdFe2Br8", "space_group": "C2/m", "property": "Bader charges", "method": {"name": "r²SCAN+U+rVV10 (U = 2.5 eV on Fe), with Bader's analysis of the density", "program": "our DFT code", "known_error": "In our tests on over 100 crystals, our DFT code's and VASP's mean charges of an element differed by 0.01 e in the median, and by about 0.3 e at most, in perchlorates, where our DFT code's match a calculation with all the electrons."}, "notes": ["Sites are numbered by element in the order of the structure's list, and are given only where an element's atoms differ by 0.05 e or more.", "A Bader charge is not an oxidation state: in a salt it's usually smaller, and in an alloy it also counts how the atoms share the space.", "Our own script averages the atoms' charges, and gives any maximum of the density on a bond between two like atoms of a non-metal or metalloid to those atoms.", "Electrons between the atoms, as in an electride, count as an atom's unless the density has a maximum there.", "The remaining notes are on the crystal's structure and ground state.", "r²SCAN+U+rVV10 can choose the wrong magnetic order, or give one to a crystal that really has none."], "caution": "The crystal's structure or ground state is in some doubt; see the notes after the results.", "values": {"mean_charges_e": {"K": 0.88, "Cd": 1.1, "Fe": 1.33, "Br": -0.58}, "charges_of_unlike_sites_e": {"Br1": -0.52, "Br2": -0.61, "Br3": -0.59}, "mean_basin_volumes_Å3": {"K": 23.3, "Cd": 17.0, "Fe": 13.4, "Br": 38.1}}, "structure": {"cell": {"a": 10.82, "b": 7.597, "c": 9.415, "beta": 97.67}, "sites": [["K", "2a", 0, 0, 0], ["Cd", "2c", 0, 0, 0.5], ["Fe", "4i", 0.3883, 0, 0.7239], ["Br", "4i", 0.2532, 0, 0.4989], ["Br", "4i", 0.3051, 0, 0.9426], ["Br", "8j", 0.0282, 0.2491, 0.7186]], "relaxed_in": "r²SCAN+U+rVV10 (U = 2.5 eV on Fe)", "starting_structure": "a calculated one from the Alexandria database"}, "ground_state": {"method": "r²SCAN+U+rVV10", "program": "our DFT code", "energy_above_hull_meV_per_atom": 94, "magnetic_order": "ferromagnetic", "kind_of_order_is_decided_in_this_method": false}, "notes_on_the_results": {"notes": ["The basins leave out 3% of the cell, where the density is under 0.001 electrons per bohr³.", "The remaining notes are on the crystal's structure and ground state.", "The magnetic order is undecided, since the lowest states are too close to rank with confidence.", "The ground state's Fermi level lies about 0.2 eV above a gap of about 0.6 eV, with 1 electron between them for every 12 atoms, and about 0.2 eV below a gap of about 1.3 eV, with 1 hole between them for every 12 atoms.", "The crystal comes out as a metal with its U, which suits insulators: a U favours moments, and an order of charges or orbitals that would open a gap can be missed."]}, "run_times": {"this_property": ["Our DFT code, r²SCAN+U+rVV10 single point with Bader charges (12 atoms, 256 k-points, spin-polarised): 1.8 min on 16 vCPUs (Intel Xeon)."]}}